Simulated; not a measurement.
{"compound": "Sn(C5H10NO2)4", "formula": "C20H40N4O8Sn", "g_per_mol": 583.3, "ligands_with_charges_guessed_from_their_bond_lengths": {"C5H10NO2": "CCN(CC)C(=O)[O-], bound by 2 O"}, "crystal": "The start is a measured structure (at 150 K, Graeme A. Horley et al., 2002, doi:10.1021/ic0202716; COD 4318570). As it's used here, it's in C2/c and is made of molecules, with 2 C20H40N4O8Sn in a primitive cell.", "method": "Plane-wave PAW DFT in VASP 6.6.1, at 520 eV, without spin–orbit coupling. rev-vdW-DF2 relaxed the crystal, with its cell and in its starting symmetry unless a mode at Γ proved clearly unstable, and the free molecule. r²SCAN-D4, r²SCAN+rVV10 and, in all but the dearest crystals, PBE0-D4 are single points on those structures. The compound is taken to stay this crystal and to evaporate whole: melting, other crystal forms, the loss of a ligand and decomposition weren't calculated, so a value doesn't show that it can be sublimed. Each molecule is in a cube that keeps it over 9 Å from its images, with a dipole correction. The crystal's k-mesh is 2×2×1 for its energies, in a primitive cell of 9.2×9.2×16.7 Å, and repeats over at least 10.5 Å for its relaxation. PBE0's exact exchange is cut off at 7 Å in both phases. No larger or smaller molecule was tried in the vapour. Its vibrations weren't calculated, so it has no vapour pressure, and the crystal's stability is untested.", "known_errors": ["In a check against measurements, rev-vdW-DF2 met our marks for enthalpies and temperatures, but missed our mark for changes between like compounds. They're mostly halides, carbonyls, cyclopentadienyls and β-diketonates, with no amide or alkoxide. Some vibrations, single points and gases' shapes were redone after its first scores.", "On 69 measured crystals the enthalpy's mean error was 13% in rev-vdW-DF2, 13% in r²SCAN-D4, 19% in r²SCAN+rVV10 and 11% in PBE0-D4, with biases of +8%, +3%, +17% and +3%. Part of that is the measurements', as two of one compound differ by 13% on average, in the 39 that have several. In rev-vdW-DF2 the change between 92 like pairs was off by 14 kJ/mol (81% of its mean size), with the right sign in 40 of the 53 changes of 10 kJ/mol or more.", "On 29, the kelvins at which a measured pressure is reached were off by 8%, 12%, 8% and 12%, in that order of methods, and the pressures by a mean 1.0, 1.6, 1.0 and 1.7 powers of ten. For the 16 metal-organics, hypothetical packings included, log10 of the calculated pressure over the measured one averaged +1.2, +1.9, +0.1 and +2.4, and 9 M(acac)3's entropies of sublimation were 12 to 20% too high, which r²SCAN+rVV10's high enthalpies offset.", "Hypothetical packings were off by 24% in 25 enthalpies and 15% in 6 temperatures, in rev-vdW-DF2. The worst temperature, ZrBr4's, was off by -44%.", "A second DFT program, our DFT code, repeated 44 early crystals' static energies on the same structures. It differed by a mean 1.5% in r²SCAN+rVV10, but was always lower in rev-vdW-DF2: by 4 to 7% for compounds with carbon, and by up to 18% for halides.", "In small crystals, 680 eV (six tested) or finer grids (five) moved the static energies by 0.6% at most. Another 3 Å on the least vacuum and the mesh's least repeat (eleven) moved them by up to 0.3%, or 2% in SbI3. A larger cell for the vibrations moved six crystals' entropies by up to 1.6%, and their lowest optical modes by up to 7%, but in 39 whose first cell had forces of over 0.04 eV/Å it moved the entropy by up to 6%, and in 17 of those a low mode by 10 to 58%. ", "For a random 30 early molecules of over 35 atoms, a longer search of the gas's shapes, from another seed, gained at most 0.6 kJ/mol (0.3% of the static energy). "], "spin": {"net_unpaired_electrons": "0", "about": "No other spin of the crystal's own molecule was calculated."}, "sublimation": [{"change": "Sn(C5H10NO2)4, crystal → Sn(C5H10NO2)4, gas", "static_energy_kJ_per_mol": {"rev-vdW-DF2": 212.0, "r²SCAN-D4": 191.1, "r²SCAN+rVV10": 218.7, "PBE0-D4": 180.6, "range": "38.1 kJ/mol, 19% of their mean size"}, "enthalpy_at_298_K_kJ_per_mol_guessed_as_2RT_less": {"rev-vdW-DF2": 207.1, "r²SCAN-D4": 186.1, "r²SCAN+rVV10": 213.8, "PBE0-D4": 175.7, "range": "38.1 kJ/mol, 19% of their mean size"}}], "parts_of_the_first_static_energy_kJ_per_mol": {"parting_the_rigid_molecules_in_rev-vdW-DF2": 226.1, "their_relaxing_in_the_gas_in_rev-vdW-DF2": -14.0, "the_D4_term_of_r²SCAN-D4": 109.9, "the_D4_term_of_PBE0-D4": 183.3}, "in_rev-vdW-DF2": {"mean_bonds_Å": {"measured": {"Sn–O": 2.181}, "relaxed_crystal": {"Sn–O": 2.218}, "gas": {"Sn–O": 2.216}}, "crystal": {"density_g_per_cm3": 1.478, "short_contacts_between_molecules_Å": {"O···C": 3.0, "H···H": 2.18, "O···H": 2.55}, "space_group": "C2/c", "hall_symbol": "-C 2yc", "cell_Å_and_degrees": [13.965, 11.928, 16.659, 90.0, 109.123, 90.0], "fractional_sites": "Sn 0.0000 0.6128 0.7500; O 0.0269 0.5905 0.8869; O 0.0339 0.7616 0.8368; O 0.1601 0.6375 0.7620; O 0.1026 0.4650 0.7659; N 0.0638 0.7404 0.9800; N 0.2697 0.4881 0.7768; C 0.6984 0.3864 0.0150; C 0.9683 0.6791 0.0747; C 0.3647 0.5582 0.6845; C 0.3044 0.3248 0.8753; C 0.0858 0.8604 0.9941; C 0.0661 0.6703 0.0531; C 0.3521 0.5606 0.7722; C 0.2874 0.3667 0.7852; C 0.0415 0.6977 0.9015; C 0.1776 0.5298 0.7681; H 0.7125 0.4769 0.0261; H 0.7243 0.3613 0.9619; H 0.7444 0.3419 0.0728; H 0.9762 0.6358 0.1347; H 0.9050 0.6404 0.0243; H 0.9486 0.7675 0.0809; H 0.2931 0.5818 0.6352; H 0.3872 0.4740 0.6700; H 0.9232 0.1187 0.6821; H 0.2361 0.3372 0.8935; H 0.3683 0.3690 0.9214; H 0.8228 0.7348 0.8790; H 0.0588 0.8868 0.0465; H 0.0408 0.9058 0.9367; H 0.1318 0.6977 0.1073; H 0.0799 0.5830 0.0387; H 0.4224 0.5317 0.8209; H 0.3362 0.6462 0.7888; H 0.8538 0.8484 0.7658; H 0.2220 0.3238 0.7403"}, "gas": {"Sn(C5H10NO2)4": {"search": "The learned potential OrbMol-v2 relaxed 40 shaken starts, with any groups turned, and no other isomer tried. DFT relaxed the shape that it has in the crystal's start, and the potential's lowest. They ended within 0.3 kJ/mol.", "ligand_atoms_at_bonding_distance": "Sn has 8 O", "dipole_D": 0.02, "structure_Å": "Sn 0.000 0.000 0.000; O 0.759 1.007 -1.795; O 1.835 1.277 0.129; O -1.263 -1.216 1.320; O 0.573 -0.278 2.146; O -0.981 1.792 0.801; O -1.986 0.641 -0.810; O 1.484 -1.583 -0.325; O -0.421 -1.640 -1.465; N 2.691 2.256 -1.770; N -0.799 -1.471 3.558; N -3.064 2.463 0.094; N 1.172 -3.248 -1.882; C 3.534 4.197 -0.469; C 3.262 1.363 -4.016; C 1.144 -2.256 4.891; C -3.232 -1.350 4.045; C -3.615 3.108 2.428; C -4.104 3.016 -2.093; C 3.585 -3.121 -2.456; C -0.574 -4.957 -2.329; C 3.824 2.804 -1.025; C 2.597 2.479 -3.212; C 0.067 -1.190 4.703; C -2.026 -2.242 3.752; C -3.074 3.552 1.070; C -4.224 2.257 -0.773; C 2.503 -3.789 -1.609; C 0.333 -3.872 -2.905; C 1.761 1.513 -1.134; C -0.486 -0.984 2.339; C -2.009 1.625 0.019; C 0.734 -2.154 -1.225; H 4.412 4.590 0.065; H 2.690 4.152 0.234; H 3.280 4.903 -1.275; H 3.198 1.572 -5.095; H 2.757 0.406 -3.818; H 4.325 1.259 -3.750; H 1.764 -2.028 5.772; H 0.699 -3.252 5.036; H 1.797 -2.290 4.007; H -4.133 -1.960 4.211; H -3.419 -0.680 3.193; H -3.064 -0.736 4.943; H -2.973 2.321 2.849; H -4.640 2.714 2.339; H -3.635 3.954 3.132; H -3.229 2.658 -2.654; H -3.992 4.098 -1.923; H -5.001 2.859 -2.712; H 3.634 -2.047 -2.224; H 3.378 -3.237 -3.532; H 4.570 -3.566 -2.248; H -1.259 -4.519 -1.588; H 0.013 -5.749 -1.838; H -1.175 -5.421 -3.126; H 4.690 2.827 -1.708; H 4.059 2.110 -0.207; H 3.069 3.452 -3.427; H 1.534 2.557 -3.479; H 0.530 -0.206 4.544; H -0.576 -1.120 5.596; H -1.847 -2.945 4.582; H -2.205 -2.836 2.844; H -3.688 4.366 0.650; H -2.047 3.928 1.175; H -5.118 2.582 -0.214; H -4.319 1.179 -0.962; H 2.465 -4.873 -1.805; H 2.718 -3.649 -0.540; H 1.004 -4.289 -3.675; H -0.270 -3.083 -3.376"}}}, "run_times": ["r²SCAN single point on a molecule, to choose its spin, in VASP (73 atoms): 70 s on 32 vCPUs (AMD EPYC).", "rev-vdW-DF2 relaxation of a crystal and its cell in VASP (146 atoms): 2,946 s on 16 vCPUs (AMD EPYC).", "single points on a crystal, up to r²SCAN+rVV10, in VASP (146 atoms): 653 s on 16 vCPUs (AMD EPYC).", "single points on a crystal, up to PBE0, in VASP (146 atoms): 5,866 s on 16 vCPUs (AMD EPYC).", "rev-vdW-DF2 single point on a molecule in its crystal's shape, in VASP (73 atoms): 213 s on 32 vCPUs (AMD EPYC).", "a search of a molecule's shapes, with the learned potential OrbMol-v2 (73 atoms): 360 s on 8 vCPUs (Intel Xeon).", "rev-vdW-DF2 relaxation of a molecule in VASP, 2 runs (73 atoms): 1,478 to 3,406 s each on 32 vCPUs (AMD EPYC).", "single points on a molecule, up to r²SCAN+rVV10, in VASP (73 atoms): 589 s on 32 vCPUs (AMD EPYC).", "single points on a molecule, up to PBE0, in VASP (73 atoms): 1,314 s on 32 vCPUs (AMD EPYC)."]}